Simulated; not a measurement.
{"formula": "Sr2NdCu2GaO7", "space_group": "Ima2", "property": "band gap", "method": {"name": "HSE06, without phonons or spin–orbit coupling", "program": "our DFT code", "known_error": "In our tests on nine magnetic oxides of copper, HSE06's gap was always wider than the measured one, by 1.4 eV on average."}, "notes": ["Real 4f levels can lie within the gap, and absorb light below it.", "Excitations within a partly filled d shell can absorb light far below this gap.", "Coordinates of k are in the reciprocal axes of the conventional cell.", "The remaining notes are on the crystal's structure and ground state.", "Nd is calculated as trivalent, with its 4f electrons held in the core, so their moment and levels are left out. Its PAW file is pslibrary's, regenerated with an added f projector that was set by agreement with VASP.", "r²SCAN can choose the wrong magnetic order, or give one to a crystal that really has none."], "structure": {"cell": {"a": 23.022, "b": 5.535, "c": 5.424}, "sites": [["Sr", "8c", 0.1524, 0.0174, 0], ["Nd", "4a", 0, 0, 0.0033], ["Cu", "8c", 0.0756, 0.501, 0.0037], ["Ga", "4b", 0.25, 0.5705, 0.9637], ["O", "4b", 0.25, 0.6233, 0.6179], ["O", "8c", 0.0661, 0.2481, 0.2522], ["O", "8c", 0.0686, 0.7505, 0.7544], ["O", "8c", 0.1771, 0.046, 0.5275]], "relaxed_in": "r²SCAN", "starting_structure": "a calculated one from the Materials Project"}, "values": {"band_gap_eV": 2.7, "gap_type": "indirect", "valence_top_at": "zone-boundary point k = (0.5, 0.5, 0)", "conduction_bottom_at": "zone-boundary point k = (0, 0.5, 0.5)", "least_direct_gap_eV": 3.26, "least_direct_gap_at": "zone-boundary point k = (0, 0.5, 0.5)", "sizes_of_the_largest_moments_within_atomic_spheres_μB": {"Cu": 0.68}}, "ground_state": {"method": "r²SCAN", "program": "our DFT code", "energy_above_hull_meV_per_atom": 0, "band_gap_eV": 0.43, "magnetic_order_without_4f_moments": "antiferromagnetic"}, "run_times": {"this_property": ["Our DFT code, HSE06 single point with band energies (26 atoms, 25 k-points, bands at 4 k-points, spin-polarised): 24 min on 16 vCPUs (AMD EPYC)."]}}